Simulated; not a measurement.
{"formula": "NaBiMnSe3", "space_group": "P2_1/m", "property": "relaxed structure and formation energy", "method": {"name": "r²SCAN+rVV10", "program": "dft"}, "notes": ["A learned potential took the relaxation's first steps, and DFT finished it. No distortion of lower symmetry was looked for, except any that an order of spins or orbitals brings, so the crystal may be unstable against one.", "The values with spin–orbit coupling rest on a further run, with no atom moved and the spins started along c. All the others leave it out. In our tests on four compounds of Pb, formation energies lay 0.12 eV per atom below measured enthalpies on average without the coupling, and 0.03 below with it.", "The hull is built from a list of measured and predicted phases of these elements, in the same method. Most of those were relaxed by a learned potential and then loosely by DFT, which in a few left the potential's cell as it was.", "In our tests the cohesive energies of 22 transition metals missed by 0.4 eV per atom on average, and a compound carries its elements' errors in proportion.", "Without spin–orbit coupling, which lowers free atoms of Tl, Pb, Bi and Po, the cohesive energy is too high.", "A label such as Se1 counts that element's sites, in the structure's order.", "Our list of phases has no other structure of this formula, so none was compared.", "Its gap is called direct or indirect in the zone of the magnetic cell, which is twice as large as the crystal's primitive cell and folds its bands.", "Without spin–orbit coupling, the gap in r²SCAN+rVV10 of a compound of Pb, Bi or Po can be far wider than the real one, as it is in PbTe and Bi₂Te₃.", "With spin–orbit coupling a gap in r²SCAN+rVV10 is usually too narrow, so it needn't be nearer the real one than the gap without.", "r²SCAN+rVV10 can choose the wrong magnetic order, or give one to a crystal that really has none."], "caution": "Some of these results are doubtful; see the notes after them.", "structure": {"cell": {"a": 8.597, "b": 4.137, "c": 9.303, "beta": 99.68}, "sites": [["Na", "2e", 0.173, 0.25, 0.2087], ["Bi", "2e", 0.6596, 0.25, 0.143], ["Mn", "2e", 0.0826, 0.25, 0.5942], ["Se", "2e", 0.1039, 0.25, 0.8667], ["Se", "2e", 0.5871, 0.25, 0.8427], ["Se", "2e", 0.7926, 0.25, 0.4966]], "relaxed_in": "r²SCAN+rVV10", "before_relaxation": {"source": "a calculated one from the Alexandria database", "space_group": "P2_1/m", "cell": {"a": 8.834, "b": 4.21, "c": 9.393, "beta": 100.16}, "sites": [["Na", "2e", 0.1768, 0.25, 0.2132], ["Bi", "2e", 0.6582, 0.25, 0.1429], ["Mn", "2e", 0.0903, 0.25, 0.6016], ["Se", "2e", 0.1099, 0.25, 0.8707], ["Se", "2e", 0.5814, 0.25, 0.8415], ["Se", "2e", 0.7959, 0.25, 0.498]]}}, "values": {"formation_energy_eV_per_atom": -0.822, "energy_above_hull_meV_per_atom": 60, "cohesive_energy_eV_per_atom": 3.36, "band_gap_eV": 1.5, "gap_is_direct": false, "least_direct_gap_eV": 1.59, "density_g_per_cm3": 5.33, "volume_Å3_per_atom": 27.18, "magnetic_order": "antiferromagnetic", "kind_of_order_is_decided_in_this_method": true, "net_moment_μB_per_formula_unit": 0.0, "formation_energy_with_spin_orbit_eV_per_atom": -0.774, "band_gap_with_spin_orbit_eV": 0.98, "dimensions_of_bonding": 3, "is_polar": false, "nearest_neighbours_Å": {"Mn–Se": 2.51, "Bi–Se": 2.76, "Na–Se": 3.02}, "neighbours": {"Na": "7 Se (2 at 3.02, 3 at 3.14 and 2 at 3.41 Å)", "Bi": "6 Se at 2.76 to 3.30 Å", "Mn": "4 Se (2 at 2.51 and 2 at 2.54 Å) and 2 Mn at 2.92 Å [MnSe₄ tetrahedron, angles 105 to 112°]", "Se1": "1 Mn at 2.51 Å, 2 Bi at 2.91 Å and 3 Na at 3.14 Å", "Se2": "3 Bi (1 at 2.76 and 2 at 2.98 Å) and 2 Na at 3.02 Å", "Se3": "3 Mn (1 at 2.51 and 2 at 2.54 Å), 1 Bi at 3.30 Å and 2 Na at 3.41 Å"}, "shortest_distances_of_other_pairs_Å": {"Bi–Mn": 3.65, "Na–Mn": 3.72}, "lowest_mixture_of_other_formulas": [{"formula": "NaBiSe2", "space_group": "R-3m", "share_of_atoms": 0.667, "formation_energy_eV_per_atom": -0.859, "structure_is_from": "the Materials Project"}, {"formula": "MnSe", "space_group": "P6_3/mmc", "share_of_atoms": 0.333, "formation_energy_eV_per_atom": -0.93, "structure_is_from": "the Materials Project"}], "energy_above_that_mixture_meV_per_atom": 60}, "notes_on_the_results": {"notes": ["Through its 7 Se, Na shares faces with 2 Na, edges with 2 Na, 4 Bi and 3 Mn, and corners with 6 Bi and 3 Mn. Through its 6 Se, Bi shares edges with 4 Na, 4 Bi and 2 Mn, and corners with 6 Na and 1 Mn. Through its 4 Se, Mn shares edges with 3 Na, 2 Bi and 2 Mn, and corners with 3 Na, 1 Bi and 2 Mn (Mn–Se–Mn 109°).", "The formation energy is relative to bcc Na, rhombohedral Bi, antiferromagnetic δ-Mn (lower in r²SCAN+rVV10 than its usual form) and trigonal Se.", "Its band edges weren't searched for again with spin–orbit coupling, so its gap with that may be too wide."], "on_the_method": {"known_error": "On compounds with a large volume per atom in our tests, it missed measured formation enthalpies by 0.06 eV per atom and volumes by 1.7% on average. Its competing phases and elements may have used any of our builds. Put on one zero, their energies agreed within 0.13 meV per atom in nine of ten, but about one magnetic run in fifty ended in another state."}}, "run_times": {"relaxation_and_ground_state": ["The learned potential PET-OMat, first guess at the structure, which DFT may not use (12 atoms): 8 s on 4 vCPUs (AMD EPYC).", "r²SCAN+rVV10 single point (12 atoms, 36 k-points, spin-polarised): 31 s on 4 vCPUs (Intel Xeon).", "r²SCAN+rVV10 single point, 14 runs (spin-polarised): from 11 s (12 atoms, 72 k-points, light settings) to 29 s (24 atoms, 36 k-points, light settings) on 16 vCPUs (Intel Xeon), summing to 4.6 min.", "r²SCAN+rVV10 relaxation, 2 runs (spin-polarised): 22 s (12 atoms, 60 k-points, 7 steps) and 35 s (24 atoms, 16 k-points, 6 steps) on 16 vCPUs (Intel Xeon).", "r²SCAN+rVV10 single point with band energies, 6 runs (24 atoms, spin-polarised): from 33 s (15 k-points, bands at 14 k-points) to 2.1 min (72 k-points, bands at 53 k-points) on 16 vCPUs (Intel Xeon), summing to 6.6 min.", "r²SCAN+rVV10+SOC single point with band energies (24 atoms, 15 k-points, bands at 14 k-points): 90 s on 16 vCPUs (Intel Xeon).", "Together these used 3.7 vCPU-hours."]}}